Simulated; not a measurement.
{"formula": "Sr3Ir4Ga4", "space_group": "I-43m", "property": "dilute substitutional solute", "of": {"solute": "Nb"}, "method": {"name": "r²SCAN supercell, relaxed in a fixed cell and corrected for its strain", "program": "dft", "known_error": "In pure non-magnetic metals, plain r²SCAN missed 22 measured heats of solution by 0.13 eV on average and up to 0.5, 32 changes of volume by 0.6 Å³ and up to 3.8, with transition metals' the worst, and 18 bindings with a vacancy by 0.07 eV and up to 0.2, and all three heats at saturation were 0.3 to 0.7 eV too high; no compound was checked."}, "notes": ["One atom of Nb took the place of one of Ga or Ir or Sr in a supercell of 55 atoms that repeats every 11.0 Å, and the atoms were relaxed in the fixed cell. Each of three unlike sites was calculated.", "The values leave out spin–orbit coupling."], "structure": {"cell": {"a": 7.75}, "sites": [["Sr", "6b", 0, 0.5, 0.5], ["Ir", "8c", 0.1279, 0.1279, 0.1279], ["Ga", "8c", 0.3086, 0.3086, 0.3086]], "relaxed_in": "r²SCAN", "starting_structure": "a calculated one from the Materials Project"}, "values": {"replaces": "Ga", "heat_of_solution_from_its_element_eV": 0.3, "chemical_potential_of_the_replaced_atom_for_that_heat_from_its_element_eV": -1.1, "heat_of_solution_at_saturation_eV": 1.02, "change_of_volume_Å3_per_solute_atom": 7.0}, "ground_state": {"method": "r²SCAN", "program": "dft", "energy_above_hull_meV_per_atom": 6, "magnetic_order": "none"}, "notes_on_the_results": {"notes": ["Its heat of solution on Ga is 0.30 eV, counted from bcc Nb (space group Im-3m). That is for the growth of the host that favours the solute most, with a chemical potential, counted from the element at 0 K, of −1.10 eV for Ga, in equilibrium with solid SrIrGa from OQMD and solid SrIr (structure by analogy). The heat would be 0.73 eV on Ir and 2.46 eV on Sr, in the growth that favours each. So those differences needn't be site preferences. The Nb prefers the site of Ga to that of Ir by 0.77 eV where the host is grown poorest in Ga, and the site of Ga to that of Ir by 0.10 eV where it is poorest in Ir or Sr. At saturation the heat on Ga is 1.02 eV, with chemical potentials, counted from the elements at 0 K, of −0.40 eV for Nb and −0.77 eV for Ga, in equilibrium with solid SrIr₂Ga₂ (structure by analogy), solid SrIrGa from OQMD and solid NbIr from the Materials Project. That heat depends on how stable solid SrIr₂Ga₂ and solid SrIrGa really are, for which only a predicted structure was used. The higher the heat at saturation, the less dissolves.", "With the Nb on Ga, relaxing moves the nearest atoms: 4 Ir by 0.02 Å inwards on average. The Nb ends 0.06 Å off the site, and as nearest neighbours has 4 Ir at 2.50 Å. By the cell's stress and the host's bulk modulus, each atom of Nb would swell the crystal by 7.0 Å³, or 33% of a mean atom's volume. The Nb has next to no moment.", "On Ir the Nb would change the volume by +15.1 Å³, and has 3 Ir at 2.56 Å and 4 Ga at 2.68 to 2.72 Å. On Sr it would change the volume by −6.4 Å³, and has 4 Ir at 2.51 to 3.52 Å, 8 Ga at 2.86 to 4.00 Å and 4 Sr at 3.73 Å.", "No site between the atoms was calculated. Each cell was relaxed again after the Nb had been pushed 0.3 Å off its place, so that no symmetry could hold it. That gained no more than 0.02 eV. A lower form may still have been missed. Zero-point motion and the entropy of vibrations are left out."]}, "run_times": {"this_property": ["Choice of a supercell: 2 s on 16 vCPUs (AMD EPYC).", "r²SCAN single point, 9 runs: from 47 s (11 atoms, 810 k-points) to 4.3 min (55 atoms, 162 k-points) on 16 vCPUs (AMD EPYC), summing to 19 min.", "r²SCAN relaxation in a fixed cell, 9 runs (55 atoms, 16 k-points): from 40 s (5 steps) to 84 s (7 steps) on 16 vCPUs (AMD EPYC), summing to 9.4 min.", "Together these used 7.6 vCPU-hours.", "Its runs, timed or not, include those on the perfect crystal, but not any shared ones behind its elements' energies and its competing phases."]}}